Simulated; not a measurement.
{"formula": "Ba4Zn3Si5", "space_group": "P-6m2", "property": "relaxed structure and formation energy", "method": {"name": "r²SCAN", "program": "dft", "known_error": "On alloys and other crystals with few anions or none in our tests, it missed measured formation enthalpies by 0.05 eV per atom and volumes by 1.5% on average. Its competing phases and elements may have used any of our builds. Put on one zero, their energies agreed within 0.13 meV per atom in nine of ten, but about one magnetic run in fifty ended in another state."}, "notes": ["A learned potential took the relaxation's first steps, and DFT finished it. No distortion of lower symmetry was looked for, except any that an order of spins or orbitals brings, so the crystal may be unstable against one.", "The hull is built from a list of measured and predicted phases of these elements, in the same method. Most of those were relaxed by a learned potential and then loosely by DFT, which in a few left the potential's cell as it was.", "The states at the Fermi level are averaged over about 0.1 eV.", "A label such as Ba1 counts that element's sites, in the structure's order.", "The formation energy is relative to bcc Ba, hcp Zn and diamond Si.", "Our list of phases has no other structure of this formula, so none was compared."], "structure": {"cell": {"a": 4.298, "c": 19.923}, "sites": [["Ba", "2g", 0, 0, 0.1247], ["Ba", "2g", 0, 0, 0.3745], ["Zn", "1c", "1/3", "2/3", 0], ["Zn", "2i", "2/3", "1/3", 0.2504], ["Si", "1d", "1/3", "2/3", 0.5], ["Si", "1e", "2/3", "1/3", 0], ["Si", "1f", "2/3", "1/3", 0.5], ["Si", "2h", "1/3", "2/3", 0.2487]], "relaxed_in": "r²SCAN", "before_relaxation": {"source": "a calculated one, made by putting other elements into a structure from the Materials Project or the Crystallography Open Database and relaxing it with the learned potential PET-OMat", "space_group": "P-6m2", "cell": {"a": 4.342, "c": 19.753}, "sites": [["Ba", "2g", 0, 0, 0.1256], ["Ba", "2g", 0, 0, 0.3751], ["Zn", "1c", "1/3", "2/3", 0], ["Zn", "2i", "2/3", "1/3", 0.2512], ["Si", "1d", "1/3", "2/3", 0.5], ["Si", "1e", "2/3", "1/3", 0], ["Si", "1f", "2/3", "1/3", 0.5], ["Si", "2h", "1/3", "2/3", 0.2501]]}}, "values": {"formation_energy_eV_per_atom": -0.445, "energy_above_hull_meV_per_atom": 43, "cohesive_energy_eV_per_atom": 3.44, "band_gap_eV": 0.0, "states_at_fermi_level_per_eV_per_atom": 0.39, "unenhanced_sommerfeld_coefficient_mJ_per_K2_per_mol_of_atoms": 0.92, "density_g_per_cm3": 4.62, "volume_Å3_per_atom": 26.56, "magnetic_order": "none", "dimensions_of_bonding": 3, "is_polar": false, "nearest_neighbours_Å": {"Si–Si": 2.48, "Zn–Si": 2.48, "Ba–Si": 3.5, "Ba–Zn": 3.5}, "neighbours": {"Ba1": "6 Si (3 at 3.50 and 3 at 3.51 Å), 6 Zn (3 at 3.51 and 3 at 3.52 Å) and 6 Ba at 4.30 Å", "Ba2": "3 Zn at 3.50 Å, 9 Si (6 at 3.52 and 3 at 3.53 Å) and 6 Ba at 4.30 Å", "Zn1 and Zn2": "3 Si at 2.48 Å and 6 Ba at 3.50 to 3.52 Å", "Si1 and Si3": "3 Si at 2.48 Å and 6 Ba at 3.52 Å", "Si2 and Si4": "3 Zn at 2.48 Å and 6 Ba at 3.50 to 3.53 Å"}, "lowest_mixture_of_other_formulas": [{"formula": "Ba3Zn2Si4", "space_group": "C2/m", "share_of_atoms": 0.75, "formation_energy_eV_per_atom": -0.494, "structure_is_from": "Alexandria"}, {"formula": "BaZnSi", "space_group": "P6_3/mmc", "share_of_atoms": 0.25, "formation_energy_eV_per_atom": -0.468, "structure_is_from": "the Materials Project"}], "energy_above_that_mixture_meV_per_atom": 43}, "notes_on_the_results": {"notes": ["No lower state came from starting with parallel or opposed spins."]}, "run_times": {"relaxation_and_ground_state": ["The learned potential PET-MAD, first guess at the structure, which DFT may not use (12 atoms): 16 s on 4 vCPUs (AMD EPYC).", "r²SCAN single point, 6 runs (12 atoms): from 9 s (128 k-points, light settings) to 26 s (54 k-points, spin-polarised) on 4 vCPUs (AMD EPYC), summing to 2.0 min.", "r²SCAN single point, 3 runs (24 atoms, 64 k-points, spin-polarised, light settings): 11 to 16 s each on 16 vCPUs (AMD EPYC), summing to 40 s.", "r²SCAN relaxation (12 atoms, 162 k-points, 6 steps): 11 s on 16 vCPUs (AMD EPYC).", "r²SCAN single point with band energies (12 atoms, 162 k-points, bands at 90 k-points): 17 s on 16 vCPUs (AMD EPYC).", "Together these used 27 vCPU-minutes."]}}